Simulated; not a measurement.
{"formula": "LiMgRhF6", "space_group": "P4_2nm", "property": "electric field gradients and quadrupole couplings", "method": {"name": "r²SCAN", "program": "dft", "known_error": "In our tests on 74 crystals, 83 quadrupole couplings of various elements lay typically 10% from the measured ones, and within 25% four times in five, though small ones can be far off."}, "notes": ["The gradients are for atoms at rest. Vzz is the tensor's principal value of largest size. A coupling is the size of eQVzz/h, for the isotope's tabulated quadrupole moment Q (Stone, IAEA, INDC(NDS)-0833, 2021). A site's number counts its element's sites in the structure's order.", "The remaining notes are on the crystal's structure and ground state.", "In our tests on compounds of Rh, Ir, Pd, Pt or Au with oxygen or a halogen, the gap in r²SCAN was typically 30 to 50% narrower than HSE06's, which may itself be too wide."], "caution": "Some of these results are doubtful; see the notes after them.", "structure": {"cell": {"a": 4.637, "c": 9.144}, "sites": [["Li", "2a", 0, 0, 0], ["Mg", "2a", 0, 0, 0.3309], ["Rh", "2a", 0, 0, 0.6664], ["F", "4c", 0.1943, 0.1943, 0.4995], ["F", "4c", 0.1978, 0.1978, 0.1674], ["F", "4c", 0.1976, 0.1976, 0.8311]], "relaxed_in": "r²SCAN", "starting_structure": "a calculated one from the Alexandria database"}, "values": {"sites": {"Li": {"Vzz_1e21_V_per_m2": 0.032, "asymmetry": 0.8, "isotope": "7Li", "quadrupole_coupling_size_MHz": 0.031, "highest_NQR_line_MHz": 0.017}, "Mg": {"Vzz_1e21_V_per_m2": 0.59, "asymmetry": 0.56, "Vzz_axis": "at right angles to c", "isotope": "25Mg", "quadrupole_coupling_size_MHz": 2.82, "highest_NQR_line_MHz": 0.801}, "Rh": {"Vzz_1e21_V_per_m2": 3.1, "asymmetry": 0.21}, "F1": {"Vzz_1e21_V_per_m2": 13.9, "asymmetry": 0.47}, "F2": {"Vzz_1e21_V_per_m2": 14.4, "asymmetry": 0.35}, "F3": {"Vzz_1e21_V_per_m2": 14.1, "asymmetry": 0.36}}}, "ground_state": {"method": "r²SCAN", "program": "dft", "energy_above_hull_meV_per_atom": 0, "magnetic_order": "none"}, "notes_on_the_results": {"notes": ["Where the asymmetry is near 1, Vzz's sign and axis say little."]}, "run_times": {"this_property": ["r²SCAN single point with electric field gradients (18 atoms, 192 k-points): 22 s on 4 vCPUs (Intel Xeon)."]}}